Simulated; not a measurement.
{"formula": "NaNpO4", "space_group": "Cmmm", "property": "Bader charges", "method": {"name": "r²SCAN, with Bader's analysis of the density", "program": "our DFT code", "known_error": "In our tests on over 100 crystals, our DFT code's and VASP's mean charges of an element differed by 0.01 e in the median, and by about 0.3 e at most, in perchlorates, where our DFT code's match a calculation with all the electrons."}, "notes": ["Sites are numbered by element in the order of the structure's list, and are given only where an element's atoms differ by 0.05 e or more.", "A Bader charge is not an oxidation state: in a salt it's usually smaller, and in an alloy it also counts how the atoms share the space.", "Our own script averages the atoms' charges, and gives any maximum of the density on a bond between two like atoms of a non-metal or metalloid to those atoms.", "The values leave out spin–orbit coupling.", "The remaining notes are on the crystal's structure and ground state.", "Where empty 5f levels set the gap, that in r²SCAN can be far narrower than a hybrid functional's, and we haven't tested it against measurement.", "With spin–orbit coupling a gap in r²SCAN is usually too narrow, so it needn't be nearer the real one than the gap without."], "structure": {"cell": {"a": 6.868, "b": 7.188, "c": 3.461}, "sites": [["Na", "2a", 0, 0, 0], ["Np", "2c", 0.5, 0, 0.5], ["O", "4h", 0.2353, 0, 0.5], ["O", "4i", 0, 0.3272, 0]], "relaxed_in": "r²SCAN", "starting_structure": "a calculated one from the Alexandria database"}, "values": {"mean_charges_e": {"Na": 0.9, "Np": 2.94, "O": -0.96}, "charges_of_unlike_sites_e": {"O1": -0.92, "O2": -1.0}, "mean_basin_volumes_Å3": {"Na": 8.1, "Np": 14.1, "O": 15.8}}, "ground_state": {"method": "r²SCAN", "program": "our DFT code", "energy_above_hull_meV_per_atom": 68, "magnetic_order": "none"}, "run_times": {"this_property": ["Our DFT code, r²SCAN single point with Bader charges (6 atoms, 448 k-points): 15 s on 4 vCPUs (Intel Xeon)."]}}